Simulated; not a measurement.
{"formula": "C8H18N2O4", "space_group": "C2/m", "property": "Bader charges", "method": {"name": "r²SCAN+rVV10, with Bader's analysis of the density", "program": "our DFT code", "known_error": "In our tests on over 100 crystals, our DFT code's and VASP's mean charges of an element differed by 0.01 e in the median, and by about 0.3 e at most, in perchlorates, where our DFT code's match a calculation with all the electrons."}, "notes": ["Sites are numbered by element in the order of the structure's list, and are given only where an element's atoms differ by 0.05 e or more.", "A Bader charge is not an oxidation state: in a salt it's usually smaller, and in an alloy it also counts how the atoms share the space.", "Our own script averages the atoms' charges, and gives any maximum of the density on a bond between two like atoms of a non-metal or metalloid to those atoms.", "The remaining notes are on the crystal's structure and ground state.", "In a crystal of molecules, the gap in r²SCAN+rVV10 was typically 35 to 45% narrower than by G₀W₀ in our tests."], "values": {"mean_charges_e": {"C": 0.55, "H": 0.17, "O": -1.28, "N": -1.16}, "charges_of_unlike_sites_e": {"C1": -0.05, "C2": 1.71, "C3": 0.27, "H1": 0.01, "H2": 0.53, "H3": 0.53, "H4": 0.06, "H5": 0.11, "H6": 0.05}, "mean_basin_volumes_Å3": {"C": 7.9, "H": 5.4, "O": 17.2, "N": 10.8}}, "structure": {"cell": {"a": 13.381, "b": 6.762, "c": 5.705, "beta": 102.02}, "sites": [["C", "4i", 0.1715, 0, 0.0521], ["C", "4i", 0.2524, 0, 0.9018], ["C", "8j", 0.0464, 0.3187, 0.4435], ["H", "4i", 0.0947, 0, 0.9407], ["H", "4i", 0.327, 0, 0.5646], ["H", "4i", 0.367, 0, 0.2949], ["H", "8j", 0.0242, 0.3181, 0.2479], ["H", "8j", 0.095, 0.1914, 0.5044], ["H", "8j", 0.1812, 0.1301, 0.1677], ["O", "4i", 0.2244, 0, 0.6763], ["O", "4i", 0.3451, 0, 0.0092], ["N", "4i", 0.3923, 0, 0.4853]], "relaxed_in": "r²SCAN+rVV10", "starting_structure": "a measured one from the Crystallography Open Database"}, "ground_state": {"method": "r²SCAN+rVV10", "program": "our DFT code", "energy_above_hull_meV_per_atom": 95, "magnetic_order": "none"}, "notes_on_the_results": {"notes": ["The remaining notes are on the crystal's structure and ground state.", "Its volume ends 6% smaller than in the measured structure from which it began. The calculation leaves out thermal and zero-point expansion."]}, "run_times": {"this_property": ["Our DFT code, r²SCAN+rVV10 single point with Bader charges (32 atoms, 189 k-points): 21 s on 16 vCPUs (Intel Xeon)."]}}